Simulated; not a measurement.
{"title": "A matched pair for the selective deposition of Ru: RuO₄, with hexyne as the inhibitor, on Ru(0001) and on SiO₂", "precursor": "RuO₄ [ruthenium tetroxide]", "inhibitor": "hexyne [3-hexyne]", "co-reactant": "H₂ [hydrogen]", "series": ["Selective deposition: each precursor, after hexyne [3-hexyne], on two surfaces. The first is bare Ru(0001), and the second is amorphous SiO₂ with 4.1 OH per nm²", "Selective deposition: RuO₄ [ruthenium tetroxide], after each inhibitor, on two surfaces. The first is bare Ru(0001), and the second is amorphous SiO₂ with 4.1 OH per nm²"], "method": "Plane-wave PAW DFT, on periodic slabs. Learned potentials quenched any glass and proposed the poses and paths, and r²SCAN+rVV10 refined the lowest, so it gives the structures, bond lengths and charges. The other functionals' energies are single points on those structures, with hybrids only where the slab has a gap. A lower pose or path may exist, and only a few sorts of first reaction were searched. On a layer those were up to three sorts at what is left of the surface, and one attack on the inhibitor.", "known_errors": "Such calculations failed our test of whether they predict a measured selectivity. A kinetic rule, which we fixed beforehand, turned their energies into a call of growth on one surface, on the other, or with no selectivity. It was right for 22 of 50 published cases (44%), where always saying “no selectivity” is right for 25. Of the 25 selective cases it got 6 and had 3 backwards, and it called 9 of the other 25 selective. Where all the functionals agreed it was right for 19 of 38. On 24 further cases it got 11, as does that same guess. This tests the slabs, the energies and that rule together, and says nothing of any one energy's accuracy. The simpler comparisons of rates that are given here weren't tested themselves, and neither they nor the methods' agreement should be read as a forecast of whether or where a film grows. Each surface is one small, ideal patch, which is taken to stay as it is. A rate is that of the most reactive site that was found, however scarce, so a face with few such sites can seem as reactive as one with many. Steps, grain boundaries, dirt, later reactions, the precursor's decomposition in the gas and the growth of nuclei are left out, so a ratio of first steps' rates isn't a film's selectivity. This method's transition states missed our check against measurements: r²SCAN+rVV10 put 18 of 19, mostly of small molecules on silicon and metals, lower against the gas than experiments do, and was off by 0.38 eV on average (76% of their mean size, or 3.7 decades in a rate at 250 °C), and rev-vdW-DF2 by 0.30 eV (59%). A second check judged r²SCAN+rVV10's mean errors by pass marks that we fixed beforehand. Its measurements are mostly of small molecules, and its desorptions mostly of weakly bound ones, near 200 K. The 55 free-energy barriers to desorption from metals were 22% off, mostly too high, which passes, but is no better than guessing one value for all (rev-vdW-DF2 was 30% off, mostly too low, and misses). Without Au and Ag r²SCAN+rVV10's error is 32%, which would miss. The 31 on bare oxides and graphite were 18% off, which passes (rev-vdW-DF2 was 29% off, and misses). The 20 prefactors of desorption were 1.5 decades off, mostly too high, which only just passes, but is no better than guessing one value for all. The 16 free-energy barriers to a first reaction on metals were 26% off, mostly too low, which misses (rev-vdW-DF2 was 26% off, mostly too low, and misses). The 14 free-energy barriers to a layer's decomposition on metals were 51% off, mostly too high, which misses, and is no better than guessing one value for all (rev-vdW-DF2 was 50% off, and misses). The worst was four times too high, in a perfect layer that left its fragments no free site, and 3 more layers gave no value. The 10 chances that a precursor reacts at a collision were 4.2 decades off, too high in 8, which misses, and is no better than guessing one value for all (rev-vdW-DF2 was 4.0 decades off, too high in 8, and misses). About half of those references are our estimates from the dose that saturates a face, whereas the calculation is for its best site. The 12 chances that H₂ or CH₄ reacts at a collision with a metal were 1.6 decades off, too high in 12, which passes (rev-vdW-DF2 was 1.0 decades off, too high in 10, and passes). The 43 full layers' densities were 27% off, which misses. On metals the outcome was right for 42 of 43 molecules that react on heating, and 18 of 27 that leave whole, which misses. Another 5 of its slowest cases hadn't ended. No rate was checked for a precursor of Mo, Ru or Hf, on a native oxide, or for any precursor on a layer. The SiO₂ slab isn't in its lowest form. The values here count from the slab as it was prepared, unless they say otherwise.", "definitions": "Energies are electronic ones, in eV, with no zero-point term. A binding energy, a top and a reaction energy count from the surface and the molecule apart, and are negative where they lie lower. A reaction's top is its highest saddle, or what stands in for one, and its products may lie higher still. Its barrier is that top above the whole molecule's bound state, as it's given. No barrier was searched between that state and the gas or a path's start, so the desorption barrier is taken as the binding's size. A reaction's values are those of the site where its path was followed, and its product may lie lower at another. A table of the fastest reaction's rates takes each method's own fastest at each temperature. But on a layer each reaction's way in from the gas was followed too, and gives the top where it's the harder step. A layer's loss counts from the intact layer, with any co-reactant apart. It's that of one of the better-held molecules, so a weaker one may go sooner, and the last ones later. A method that has no value for it is given r²SCAN+rVV10's in the fates. Those and the uptakes are a freshly dosed layer's, before any co-reactant. A star marks what is bound to the surface, and ·H a molecule or ligand that has taken up a hydrogen.", "rates": {"about": "Rates are by transition-state theory, from each named method's energies on r²SCAN+rVV10's structures, with a value for each temperature. The spread is the range of the methods' logarithms. rev-vdW-DF2 and optB88-vdW are close kin, so their agreement shows little. Gases are ideal, with their translation, rigid rotation, symmetry number and spin. Calculated vibrations are r²SCAN+rVV10's harmonic ones, of the whole molecule and of the surface's light atoms that it engages. A small imaginary one counts as real, and any under 50 cm⁻¹ is raised to that. Vibrations from the clean face are r²SCAN+rVV10's harmonic ones for the same sort of state without the inhibitor, so they leave out any entropy that crowding takes. Estimated vibrations come from a rule of ours, which turns a gas's rigid motions into soft vibrations and is fitted to calculated ones, so their prefactors are only typical ones. On 919 calculated states, most of them outside that fit, it misses the free energy's thermal part by 12% on average (about 13-fold in a rate at 280 °C), and by far more with bulky ligands, so it's shifted to match a like calculated state where there is one. Every site is taken to cover 0.2 nm², to match the calculated one, to ignore its neighbours and to trap each molecule that strikes it while it's empty. Desorption follows from that by detailed balance. “At once” marks a constant over kT/h, about 10¹³ s⁻¹, where this theory fails and no spread is given. A reaction's rate is how fast an unreacted site is converted for good, if that were its only reaction. A product can fall back until its by-product leaves, or until a further step uses it up, which is assumed to take a second. Only the time that a site spends unreacted is counted, so a rate can exceed that step's. A layer's group that leaves as a molecule counts as lost only once it's in the gas. An H atom that splits off an arriving molecule on a metal is assumed not to return. The rate includes the wait for a molecule, so it can't exceed the collisions, and methods that all reach that limit may still differ on the barrier. Tunnelling, other conformers and a weakly bound molecule's free gliding are left out, so the spread isn't the whole error. These are single steps on an ideal face, and not rates of growth.", "celsius": [150, 250, 350], "pressures_Pa": {"precursor": 10, "inhibitor": 100, "co-reactant": 100}}, "surfaces": {"Ru(0001)": {"is": "bare Ru(0001)", "work_function_eV": {"r²SCAN+rVV10": 5.15}}, "SiO₂": {"is": "amorphous SiO₂ with 4.1 OH per nm²", "note": "This is one patch of 1.5 nm² of one glass, whose sites differ from each other and from other patches'. It has strained small rings, and hollows about 5 Å deep.", "slab's_band_edges_from_the_vacuum_eV": {"r²SCAN+rVV10": {"highest_filled": -8.15, "lowest_empty": -1.93}, "HSE06-D3(BJ)": {"highest_filled": -9.09, "lowest_empty": -1.75}}}}, "precursor_on_the_clean_surfaces": {"Ru(0001)": {"doubts": ["Some of these results are doubtful; see the notes after them."], "whole_molecule": {"shortest_distances_Å": {"its O to the face's Ru": 2.13, "its Ru to the face's Ru": 2.78}, "its_most_stretched_bond": "Ru–O, by 17%", "bader_charge_of_the_bound_molecule_e": -1.9, "binding_energy_eV": {"r²SCAN+rVV10": -4.76, "rev-vdW-DF2": -4.09, "optB88-vdW": -4.15, "spread": "0.67 eV (14%)"}, "vibrations": "calculated", "desorption": {"log10_prefactor_per_second_at_250_C": 16.8, "log10_rate_constant_per_second": {"r²SCAN+rVV10": [-39.2, -28.5, -21.2], "rev-vdW-DF2": [-31.1, -21.9, -15.7], "optB88-vdW": [-31.9, -22.5, -16.2], "spread": [8.1, 6.6, 5.5]}}}, "fastest_reaction_by_r²SCAN+rVV10_at_250_C": {"equation": "RuO₄ → RuO₃* + O*", "doubts": ["Some of these results are doubtful; see the notes after them."], "sort": "scission of its Ru–O bond", "lengths_at_its_top_Å": {"Ru–O, parting": 2.31}, "bader_charge_of_the_gas's_atoms_at_its_end_e": -2.4, "reaction_energy_eV": {"r²SCAN+rVV10": -5.64, "rev-vdW-DF2": -4.83, "optB88-vdW": -4.86, "spread": "0.81 eV (14%)"}, "vibrations": "calculated", "notes_on_the_results": {"doubts": ["One of its bonds parts where no saddle was located, so its saddle is that of another stage.", "Its reaction energy is that of a lower form of the product, to which no way was calculated."]}}, "notes_on_the_results": {"doubts": ["The search for poses also met a reacted state (RuO₄ → RuO₂* + O* + O*) at about -6.7 eV in r²SCAN+rVV10, below the bound molecule and every product on the surface that is given. No path to it is given, so the molecule may be held more firmly than these values and rates suggest.", "One of its paths starts from a minimum at about -5.3 eV in r²SCAN+rVV10, which lies below the bound molecule but wasn't counted as whole. A molecule that settles there is held more firmly, and may face higher barriers, than is given."]}}, "SiO₂": {"cell": "1.45 nm², 101 atoms before the gas, 1×1 k-points and 540 eV", "whole_molecule": {"shortest_distances_Å": {"its Ru to the face's O": 3.24}, "bader_charge_of_the_bound_molecule_e": -0.02, "binding_energy_eV": {"r²SCAN+rVV10": -0.64, "rev-vdW-DF2": -0.49, "optB88-vdW": -0.7, "HSE06-D3(BJ)": -0.7, "ωB97M-V": -0.62, "spread": "0.21 eV (33%)"}, "vibrations": "calculated", "desorption": {"log10_prefactor_per_second_at_250_C": 15.2, "log10_rate_constant_per_second": {"r²SCAN+rVV10": [8.9, 10.1, 10.9], "rev-vdW-DF2": [10.6, 11.5, 12.1], "optB88-vdW": [8.2, 9.5, 10.4], "HSE06-D3(BJ)": [8.2, 9.6, 10.5], "ωB97M-V": [9.1, 10.3, 11.1], "spread": [2.4, 2.0, 1.7]}}}, "fastest_reaction_by_r²SCAN+rVV10_at_250_C": {"equation": "O–H* + RuO₄ → O–RuO₃(OH)*", "doubts": ["Some of these results are doubtful; see the notes after them."], "sort": "addition of the face's O–H to its oxo ligand", "lengths_at_its_top_Å": {"O–H, parting": 1.39, "H–O, forming": 1.07, "Ru–O, forming": 2.22}, "bader_charge_of_the_gas's_atoms_at_its_end_e": -0.1, "reaction_energy_eV": {"r²SCAN+rVV10": 0.51, "rev-vdW-DF2": 0.62, "optB88-vdW": 0.41, "HSE06-D3(BJ)": 0.64, "ωB97M-V": 0.67, "spread": "0.26 eV (51%)"}, "vibrations": "calculated", "log10_prefactor_per_second_at_250_C": 11.0, "notes_on_the_results": {"doubts": ["By r²SCAN+rVV10 at 250 °C its product mostly falls back, so its rate rests on the assumed further step, and would be higher if that is quicker."]}}}}, "inhibitor_on_the_clean_surfaces": {"Ru(0001)": {"whole_molecule": {"shortest_distances_Å": {"its C to the face's Ru": 2.1}, "its_most_stretched_bond": "C–C, by 18%", "bader_charge_of_the_bound_molecule_e": -0.62, "binding_energy_eV": {"r²SCAN+rVV10": -3.57, "rev-vdW-DF2": -3.21, "optB88-vdW": -3.04, "spread": "0.53 eV (15%)"}, "vibrations": "calculated", "desorption": {"log10_prefactor_per_second_at_250_C": 18.8, "log10_rate_constant_per_second": {"r²SCAN+rVV10": [-23.7, -15.5, -10.0], "rev-vdW-DF2": [-19.3, -12.0, -7.1], "optB88-vdW": [-17.3, -10.4, -5.7], "spread": [6.4, 5.1, 4.3]}}}, "fastest_reaction_by_r²SCAN+rVV10_at_250_C": {"equation": "hexyne → C₆H₉* + H*, by C–H scission", "doubts": ["Some of these results are doubtful; see the notes after them."], "sort": "scission of one of its C–H bonds", "lengths_at_its_top_Å": {"C–H, parting": 1.59}, "bader_charge_of_the_gas's_atoms_at_its_end_e": -0.98, "reaction_energy_eV": {"r²SCAN+rVV10": -3.83, "rev-vdW-DF2": -3.44, "optB88-vdW": -3.21, "spread": "0.62 eV (16%)"}, "vibrations": "calculated", "log10_prefactor_per_second_at_250_C": 13.2, "notes_on_the_results": {"doubts": ["By r²SCAN+rVV10 at 250 °C its H could return within a second, so its rate holds only if that H is carried off.", "Its reaction energy is that of a lower form of the product, to which no way was calculated."]}}}}, "inhibitor_layers": {"Ru(0001)": {"form": "a layer of C₆H₉ from hexyne, held by C–Ru bonds (hexyne → C₆H₉* + ½ H₂)", "molecules_in_the_cell": 5, "molecules_per_nm2": 3.2, "height_Å": 4.8, "bonds_to_the_face": {"C–Ru": {"for_each_molecule": 6.4, "mean_Å": 2.18}}, "share_of_the_face_hidden_from_above": 0.94, "widest_opening_from_above_Å": 0.9, "widest_opening_with_one_missing_Å": 1.8, "energy_of_adding_the_first_eV": {"r²SCAN+rVV10": -3.16, "rev-vdW-DF2": -2.88, "optB88-vdW": -2.71, "spread": "0.45 eV (14%)"}, "loss_by_H₂": {"equation": "C₆H₉* + H₂ → hexyne + H*", "doubts": ["Some of these results are doubtful; see the notes after them."], "note": "Its top isn't given, as no sound one was located.", "reaction_energy_with_the_by_product_in_the_gas_eV": {"r²SCAN+rVV10": 1.73, "rev-vdW-DF2": 1.53, "optB88-vdW": 1.47, "spread": "0.26 eV (15%)"}, "vibrations": "calculated", "log10_rate_per_molecule_per_second": {"r²SCAN+rVV10": [-13.5, -7.6, -4.6], "rev-vdW-DF2": [-9.5, -5.5, -3.0], "optB88-vdW": [-8.5, -4.9, -2.5], "spread": [5.0, 2.7, 2.1]}, "notes_on_the_results": {"doubts": ["One of its bonds parts where no saddle was located, so its saddle is that of another stage.", "The layer is crowded, in that its weakest molecule gains 1.7 eV less than a lone one in r²SCAN+rVV10. Any one molecule's loss can relieve that, so a fast loss may only thin the layer."]}}}, "SiO₂": {"form": "a layer of C₆H₁₁ from hexyne, held by C–O bonds, in place of some of the face's H (hexyne + H* → C₆H₁₁*)", "doubts": ["Some of these results are doubtful; see the notes after them."], "molecules_in_the_cell": 5, "molecules_per_nm2": 3.4, "height_Å": 4.4, "bonds_to_the_face": {"C–O": {"for_each_molecule": 1.0, "mean_Å": 1.39}}, "share_of_the_face_hidden_from_above": 0.94, "widest_opening_from_above_Å": 1.2, "widest_opening_with_one_missing_Å": 4.1, "face's_protons_left_in_the_cell": {"O–H": 1}, "energy_of_adding_the_first_eV": {"r²SCAN+rVV10": -1.68, "rev-vdW-DF2": -1.61, "optB88-vdW": -1.79, "HSE06-D3(BJ)": -1.78, "ωB97M-V": -1.64, "spread": "0.18 eV (11%)"}, "notes_on_the_results": {"doubts": ["By r²SCAN+rVV10 this form wouldn't be taken up in 100 s at 100 Pa and then stay for a second, between 100 and 300 °C, so the layer may not form.", "The layer with a hole lies 0.3 eV above the best packing of as many molecules, and one of its face's atoms is 1.6 Å from its place on the clean face. So the hole may be more reactive than a site that was never filled."]}}}, "precursor_on_a_full_layer": {"Ru(0001)": {"cell": "1.57 nm², with 175 atoms in the slab and its layer, 2×2 k-points and a cutoff of 540 eV", "doubts": ["Some of these results are doubtful; see the notes after them."], "not_searched": ["No further reaction was searched, since in the learned potential the precursor reacts freely with the face itself."], "whole_molecule": {"shortest_distances_Å": {"its O to an inhibitor's H": 2.32}, "height_of_its_Ru_above_the_undisturbed_layer's_highest_heavy_atom_Å": 1.7, "bader_charge_of_the_bound_molecule_e": -0.58, "binding_energy_eV": {"r²SCAN+rVV10": -1.07, "rev-vdW-DF2": -0.9, "optB88-vdW": -1.08, "spread": "0.18 eV (17%)"}, "vibrations": "estimated", "desorption": {"log10_prefactor_per_second_at_250_C": 15.4, "log10_rate_constant_per_second": {"r²SCAN+rVV10": [4.0, 6.2, 7.6], "rev-vdW-DF2": [6.0, 7.8, 9.0], "optB88-vdW": [3.8, 6.1, 7.5], "spread": [2.2, 1.7, 1.5]}}}, "notes_on_the_results": {"doubts": ["The bound precursor is partly or wholly an ion, with no bond to the face or the layer. Such ions repel, so this binding holds only for about one to a cell, and doesn't show that they would fill the sites. No hybrid checked that transfer of charge, which semilocal functionals tend to overstate."]}}, "SiO₂": "It wasn't calculated, since this layer isn't shown to stay at any of these temperatures, by any of the methods."}, "precursor_on_a_layer_with_one_molecule_missing": {"Ru(0001)": {"cell": "1.57 nm², with 160 atoms in the slab and its layer, 2×2 k-points and a cutoff of 540 eV", "not_searched": ["No further reaction was searched, since in the learned potential the precursor reacts freely with the face itself."], "whole_molecule": {"shortest_distances_Å": {"its O to the face's Ru": 2.08}, "height_of_its_Ru_above_the_undisturbed_layer's_highest_heavy_atom_Å": -1.3, "bader_charge_of_the_bound_molecule_e": -1.99, "binding_energy_eV": {"r²SCAN+rVV10": -4.02, "rev-vdW-DF2": -3.26, "optB88-vdW": -3.44, "spread": "0.76 eV (19%)"}, "vibrations": "estimated", "desorption": {"log10_prefactor_per_second_at_250_C": 17.7, "log10_rate_constant_per_second": {"r²SCAN+rVV10": [-30.0, -20.9, -14.7], "rev-vdW-DF2": [-20.9, -13.5, -8.5], "optB88-vdW": [-23.1, -15.2, -10.0], "spread": [9.1, 7.4, 6.2]}}}, "fastest_reaction_by_r²SCAN+rVV10_at_250_C": {"doubts": ["Its top is a structure with a sum of its reacting bonds' lengths held where, in DFT's own scan along that, the force on its spring changed sign.", "Some of these results are doubtful; see the notes after them."], "sort": "scission of its Ru–O bond", "lengths_at_its_top_Å": {"Ru–O, parting": 2.38}, "reaction_energy_eV": {"r²SCAN+rVV10": -5.16, "rev-vdW-DF2": -4.42, "optB88-vdW": -4.53, "spread": "0.74 eV (14%)"}, "vibrations": "from the clean face and estimated", "log10_prefactor_per_second_at_250_C": 13.2, "notes_on_the_results": {"doubts": ["A constrained structure stands in for its transition state, so its rate is rough.", "Other bonds changed too, or an inhibitor was pushed up, and the energies include that."]}}}, "SiO₂": "It wasn't calculated, since this layer isn't shown to stay at any of these temperatures, by any of the methods."}, "comparison": {"about": "These are calculated steps on ideal slabs, and no forecast of whether or where a film grows, even where the methods agree. A rule that we built on such steps called 22 of 50 published cases of selective deposition rightly (44%), where always saying “no selectivity” gets 25. What follows comes from the same states as the rates above. The precursor's uptake is how often an empty site gains it for at least a second. Where the bound molecule stays that long, every collision is assumed to count, less any that a calculated saddle before that state turns back. Otherwise it's the collisions times the chance of its likeliest reaction that leaves its central atom there. It has a range where a product can fall back or carry that atom off, or where the whole molecule, if it ignored its neighbours, would fill most sites but leaves within a second, as the further step that uses that state up takes a second or no time. Where r²SCAN+rVV10 has a by-product leave within that second, its calculated exit is the further step, and gives no range. By our own criterion the inhibitor stays where a lone molecule takes the layer's form within 100 s at 100 Pa, and then can't return to the gas within a second. A form that loses an H to a metal, or an acidic one to a bare metallic nitride's N or a metal's adsorbed O (whose hop to the metal is assumed), stays instead unless it's over 0.2 eV uphill in free energy, with that H adsorbed or gone as H₂ at 0.1 Pa, and always where we lack the H's energy. The layer is then taken to be complete, unless heat removes one of its molecules, or takes one over the top of a scission on a metal (other than a β hydrogen's), within a second, which may only thin it, and the precursor then has no rate. Nor has it where a form that wouldn't last crosses such a top, or loses one of two fragments other than H, sooner than it returns to the gas. Otherwise, where no form stays the surface is taken to be clean, though a few molecules may still break there, and where only another form does, whose layer wasn't calculated, the precursor has no rate. A layer is full by our own cut-off on what a further molecule gains, and a missing molecule's site is as it was before the inhibitor came. Further bonds, cross-links and reactions of a molecule's leftover ligands are left out, and only a few sorts of loss were searched. A form that has given off a by-product is assumed not to return, though on a hydroxylated oxide it might, by taking a neighbouring OH's proton.", "the_inhibitor's_fate": {"Ru(0001)": {"note": "These leave out its decomposition, which has no calculated rate.", "r²SCAN+rVV10": ["stays unless it decomposes", "stays unless it decomposes", "stays unless it decomposes"], "rev-vdW-DF2": ["stays unless it decomposes", "stays unless it decomposes", "stays unless it decomposes"], "optB88-vdW": ["stays unless it decomposes", "stays unless it decomposes", "stays unless it decomposes"]}, "SiO₂": {"r²SCAN+rVV10": ["reacts too slowly to stay", "reacts too slowly to stay", "reacts too slowly to stay"], "rev-vdW-DF2": ["reacts too slowly to stay", "reacts too slowly to stay", "reacts too slowly to stay"], "optB88-vdW": ["reacts too slowly to stay", "reacts too slowly to stay", "reacts too slowly to stay"], "HSE06-D3(BJ)": ["reacts too slowly to stay", "reacts too slowly to stay", "reacts too slowly to stay"], "ωB97M-V": ["reacts too slowly to stay", "reacts too slowly to stay", "reacts too slowly to stay"]}}, "log10_of_the_precursor's_uptake_on_Ru(0001)_over_that_on_SiO₂": {"without the inhibitor": {"r²SCAN+rVV10": ["11.3 to 23.4", "10.0 to 22.0", "9.1 to 21.1"], "rev-vdW-DF2": ["12.2 to 24.7", "10.7 to 23.1", "9.6 to 21.9"], "optB88-vdW": ["10.1 to 22.2", "9.0 to 21.1", "8.2 to 20.3"], "spread": [2.5, 2.0, 1.6]}}, "at_250_C": {"the inhibitor": "By r²SCAN+rVV10, on Ru(0001) the inhibitor stays unless it decomposes, and on SiO₂ it reacts too slowly to stay. On Ru(0001) one more molecule would still lower the free energy, by about 0.1 eV, so a real layer may be denser, and may block better. On Ru(0001) no rate is given for the layer's loss by heat. The film's own surface is like Ru(0001), so in this model further doses of the inhibitor would fare on the film as they do there.", "without the inhibitor": "By r²SCAN+rVV10, on Ru(0001) the precursor binds by 4.8 eV and stays, and is assumed to be taken up at every collision, which is an upper limit, as any barrier on its way in is left out. On SiO₂ the precursor is taken up by reacting (O–H* + RuO₄ → O–RuO₃(OH)*), at under 10^-10 s⁻¹, or at about 10^-6 s⁻¹ if that product, which can fall back, is used up at once. Its calculated uptake is at least tenfold faster on Ru(0001) by all 3 methods."}}, "run_times": {"about": "Measured hours of all the calculations that this pair draws on, most of which other records share. A card is a GPU.", "programs": ["dft", "dft", "PET-MAD-S 1.6.0", "simple-dftd3 1.7"], "r²SCAN+rVV10": {"core_hours": 1022.57, "card_hours": 1.6}, "rev-vdW-DF2": {"core_hours": 164.18}, "optB88-vdW": {"core_hours": 182.05}, "HSE06-D3(BJ)": {"core_hours": 0.22, "card_hours": 0.12}, "ωB97M-V": {"core_hours": 0.78, "card_hours": 0.21}, "searches, and other runs": {"core_hours": 358.92, "card_hours": 0.15}}}